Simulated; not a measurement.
{"material": "amorphous Sb₄₁Te₃₁Se₂₈", "nominal_atomic_percent": {"Sb": 41.0, "Se": 28.0, "Te": 31.0}, "how_its_cells_were_made": "A learned potential (a NEP) cooled 6 melts of about 100 atoms (starting temperature 1200 K) at 0.7 to 6.3 K/ps, under 0.3 GPa, and another, PET-MAD, annealed them. VASP, in r²SCAN+rVV10 without spin, then relaxed each glass's atoms and volume at 0 K. The melts were cooled under a load, which was chosen to bring six trial glasses near their measured densities. So fast a quench leaves more disorder than a real glass has, and the composition may really crystallise or unmix.", "cell": "Number 1 of 6. One cell's values scatter about the glass's.", "atoms_in_the_cell": {"Sb": 40, "Se": 27, "Te": 30}, "structure": {"method": "A learned potential's quench, last relaxed in r²SCAN+rVV10 by our DFT code.", "cubic_cell_side_angstrom": 14.714, "positions_angstrom": {"Sb": [[5.37, 7.25, 1.9], [2.26, 10.56, 3.05], [14.23, 11.05, 9.07], [4.3, 0.16, 2.72], [5.72, 8.59, 9.42], [2.71, 6.16, 9.15], [3.43, 10.03, 10.85], [0.67, 1.96, 5.9], [0.03, 2.3, 9.79], [13.6, 11.1, 1.69], [14.59, 8.51, 6.17], [10.85, 11.31, 4.31], [3.36, 5.28, 5.69], [7.32, 7.15, 12.65], [13.08, 7.48, 12.95], [3.65, 10.49, 6.54], [4.2, 1.72, 9.4], [6.66, 10.95, 12.85], [13.72, 0.64, 2.25], [10.37, 14.45, 12.28], [9.88, 7.39, 8.97], [1.82, 1.08, 13.2], [5.01, 4.02, 12.95], [12.14, 14.43, 6.0], [11.88, 5.4, 1.69], [8.24, 13.6, 1.14], [2.59, 11.42, 13.56], [6.85, 13.33, 5.14], [8.57, 6.45, 3.72], [10.23, 11.69, 9.48], [8.39, 0.95, 8.78], [7.75, 9.08, 5.58], [0.39, 4.02, 14.27], [13.29, 12.26, 13.71], [12.13, 7.19, 5.18], [5.97, 0.1, 12.79], [6.44, 2.69, 6.05], [10.56, 4.28, 12.47], [3.52, 3.98, 2.02], [11.1, 3.42, 5.28]], "Se": [[7.76, 9.56, 10.77], [11.17, 1.14, 3.94], [5.26, 6.55, 11.05], [3.61, 7.76, 7.08], [12.59, 1.98, 7.15], [6.37, 2.05, 10.89], [7.05, 4.98, 14.19], [1.3, 0.67, 8.1], [3.15, 5.27, 14.39], [8.8, 3.06, 7.25], [8.54, 13.3, 10.82], [13.65, 10.92, 6.47], [10.2, 9.6, 6.31], [11.53, 9.6, 2.41], [4.84, 1.82, 14.41], [2.65, 6.11, 3.19], [5.94, 0.44, 7.29], [12.42, 9.31, 9.84], [0.56, 8.66, 3.67], [1.13, 2.93, 1.84], [1.79, 9.61, 0.66], [7.94, 7.89, 1.68], [5.54, 8.88, 13.92], [6.1, 5.72, 4.02], [0.36, 11.04, 12.24], [14.3, 0.75, 11.84], [4.24, 13.05, 4.56]], "Te": [[8.76, 5.27, 10.47], [11.14, 10.42, 11.99], [12.54, 13.34, 9.42], [9.13, 11.18, 14.22], [10.52, 6.92, 14.03], [4.91, 9.64, 3.34], [0.89, 5.06, 7.2], [13.02, 5.14, 11.34], [2.95, 11.99, 8.8], [9.48, 13.59, 6.99], [3.29, 14.01, 11.63], [13.54, 4.82, 4.2], [6.39, 11.06, 7.23], [11.88, 5.84, 7.65], [10.85, 1.88, 10.48], [7.6, 6.84, 7.39], [1.27, 8.23, 10.46], [11.74, 13.34, 1.76], [0.85, 13.68, 0.47], [9.43, 4.0, 2.58], [0.36, 14.19, 4.45], [8.19, 11.33, 3.34], [2.35, 3.42, 11.03], [6.99, 0.94, 3.12], [5.15, 4.14, 8.17], [3.4, 2.28, 4.78], [5.51, 12.89, 0.57], [12.38, 3.04, 0.25], [14.57, 6.61, 0.56], [8.63, 1.19, 13.99]]}}, "density": {"method": "The volume that VASP's r²SCAN+rVV10 gave after the learned potential's quench.", "known_error": "It was about 4% under the measured density in 32 chalcogenide glasses and films.", "g_per_cm3": 5.65}, "thermal_conductivity": {"method": "Calculated by the harmonic theory of Allen and Feldman, in r²SCAN+rVV10 without spin, by our plane-wave PAW DFT code. That relaxed the cell's atoms again at its volume, to 0.003 eV/Å, and found its force constants by perturbation theory, at 300 eV and Γ. They were interpolated to 4×4×4 wavevectors. The long-ranged forces of the Born charges are left out in this cell, where the filled and empty levels at that k-point, which may be a defect's, lie within 0.5 eV, and the levels there are smeared by 0.05 eV. A mode's diffusivity sums its couplings to the others by the heat flux, and we gave that sum's delta function a Gaussian's standard deviation of 0.3 meV, which is four spacings of the lower half of the modes. The modes have Bose–Einstein statistics, and the structure is frozen at every temperature. Anharmonicity, the long free paths of sound waves, any electrons' heat and a film's interfaces are left out.", "known_error": "It usually reads low, and it failed its check on changes. For about 35 chalcogenide glasses and films at room temperature, it gave a median of about 0.75 of the measured value, and 0.6 to 1.15 for eight in ten. Most bulk selenides read about 0.7, as did Ge₂Sb₂Te₅, the best-measured film, while one laboratory's films and two Te-rich glasses mostly read high. It followed the changes among bulk Ge–Ga–Se glasses, but among like tellurides it did worse than assuming none. Other temperatures are unchecked, and many such glasses soften or crystallise below 600 K.", "at_300_k_w_per_m_k": 0.176, "along_x_y_and_z_at_300_k_w_per_m_k": [0.167, 0.157, 0.203], "by_temperature_w_per_m_k": {"100 K": 0.162, "150 K": 0.17, "200 K": 0.173, "250 K": 0.175, "300 K": 0.176, "400 K": 0.177, "500 K": 0.177, "600 K": 0.177}}, "notes_on_the_results": {"remarks": ["3 of the 6 melts showed Bragg peaks at first, and ended amorphous only when cooled again, faster."]}, "run_times": ["r²SCAN+rVV10 relaxation, perturbation theory and Allen–Feldman sums in our DFT code (97 atoms): 1,036 s on 16 vCPUs (AMD EPYC)."]}